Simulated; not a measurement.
{"formula": "Rb2NaSrCl5", "space_group": "Cmc2_1", "property": "Bader charges", "method": {"name": "r²SCAN+rVV10, with Bader's analysis of the density", "program": "our DFT code", "known_error": "In our tests on over 100 crystals, our DFT code's and VASP's mean charges of an element differed by 0.01 e in the median, and by about 0.3 e at most, in perchlorates, where our DFT code's match a calculation with all the electrons."}, "notes": ["A Bader charge is not an oxidation state: in a salt it's usually smaller, and in an alloy it also counts how the atoms share the space.", "Our own script averages the atoms' charges, and gives any maximum of the density on a bond between two like atoms of a non-metal or metalloid to those atoms.", "The remaining notes are on the crystal's structure and ground state.", "The gap of a halide in r²SCAN+rVV10 is typically 25 to 35% too narrow, by our tests."], "values": {"mean_charges_e": {"Rb": 0.86, "Na": 0.87, "Sr": 1.62, "Cl": -0.84}, "mean_basin_volumes_Å3": {"Rb": 27.8, "Na": 9.8, "Sr": 18.9, "Cl": 37.1}}, "structure": {"cell": {"a": 4.428, "b": 18.71, "c": 13.029}, "sites": [["Rb", "4a", 0, 0.1083, 0], ["Rb", "4a", 0, 0.1253, 0.3985], ["Na", "4a", 0, 0.4881, 0.2203], ["Sr", "4a", 0, 0.2128, 0.6885], ["Cl", "4a", 0, 0.063, 0.6456], ["Cl", "4a", 0, 0.2817, 0.0432], ["Cl", "4a", 0, 0.3026, 0.3312], ["Cl", "4a", 0, 0.3662, 0.695], ["Cl", "4a", 0, 0.5012, 0.4201]], "relaxed_in": "r²SCAN+rVV10", "starting_structure": "a calculated one from the Alexandria database"}, "ground_state": {"method": "r²SCAN+rVV10", "program": "our DFT code", "energy_above_hull_meV_per_atom": 41, "magnetic_order": "none"}, "run_times": {"this_property": ["Our DFT code, r²SCAN+rVV10 single point with Bader charges (18 atoms, 80 k-points): 9 s on 16 vCPUs (AMD EPYC)."]}}